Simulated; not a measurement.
{"material": "amorphous C₅₅Si₂₀N₁₈H₇ at 2.419 g/cm³", "family": "covalent amorphous films", "design": {"base": "C", "second": "Si", "second_percent": 20, "third": "N", "third_percent": 18, "fourth": "H", "fourth_percent": 7, "packing": 80}, "nominal_atomic_percent": {"C": 55.0, "H": 7.0, "N": 18.0, "Si": 20.0}, "method": "One cell of this glass, which learned potentials quenched from the melt and DFT then relaxed. One cell's values scatter about the glass's. Springs hindered gas molecules from forming while it was hot, and where there is Si they also hinder any O from bonding to C or H. The density is an input. So fast a quench leaves far more dangling bonds than a real film has, and the composition may really crystallise or unmix. VASP then calculated the cells in r²SCAN+rVV10 at one k-point, without spin. A cell counts as relaxed if no force is over 0.15 eV/Å. A learned potential proposes how the ions follow a strain or a field, and directions in which it slides are pinned. That can leave one cell's modulus a fifth too high. The moduli are Voigt's averages, an upper bound. Neighbours are counted within 0.4 Å of the sum of their covalent radii but not across four-membered rings, and their means are over the atoms other than hydrogen. The mean bond length averages each kind of bond's median, and leaves out bonds to hydrogen. The formation energy is from the elements' crystals and molecules, whose runs had their own cutoff and k-meshes, with no correction. The electrons' responses are plain r²SCAN's. The spectrum is of independent electrons on a finer mesh, with the empty bands raised by HSE06's shift. The index is at 633 nm, from ε∞ in a finite field, with that spectrum's dispersion. A defect's absorption can pull a cell's index below √ε∞.", "check_against_measurements": {"summary": "Against measurements on deposited films, at their measured densities, this method's mean error, and its root-mean-square error in a change, were: Young's modulus 15% high and 31% (9 cases, and 4 with no value); index 31% high and 76% (10 cases, and 7 with no value); dielectric constant κ 4% low and 23% (13 cases, and 1 with no value). Over amorphous materials of all sorts, they were 1% high and 2% for 50 bond lengths, and 1% high and 13% for 53 coordination numbers. The index did no better than predicting no change. No formation energy or thermal conductivity was compared.", "properties": {"Young's modulus": {"bar": "missed, with an error in a change of 31%, against a bar of 22% and 143% for predicting no change", "least_change_taken_as_resolved": "37%"}, "dielectric constant κ": {"bar": "missed, with an error in a change of 23%, against a bar of 15% and 40% for predicting no change", "least_change_taken_as_resolved": "27%"}, "mean bond length": {"bar": "missed, with an error in a change of 2.7% among films, against a bar of 2% and 22% for predicting no change", "least_change_taken_as_resolved": "4%"}, "mean coordination number": {"bar": "missed, with an error in a change of 13% (15% among films), against a bar of 10% and 69% for predicting no change", "least_change_taken_as_resolved": "17%"}}, "failed": {"refractive index": "an error in a change of 76%, against a bar of 3.5% and 18% for predicting no change"}}, "atoms_in_the_cell": {"C": 58, "H": 7, "N": 19, "Si": 21}, "density_g_per_cm3": 2.419, "youngs_modulus_gpa": 208.31, "mean_coordination": 3.296, "mean_bond_length_angstrom": 1.62, "formation_energy_ev_per_atom": 0.012, "pressure_gpa": 0.691, "bulk_modulus_gpa": 148.744, "shear_modulus_gpa": 82.232, "hse06_gap_between_levels_at_gamma_ev": 0.789, "failures": ["It gave no response to a field. The electrons didn't reach self-consistency."], "structure_from_the_learned_potential": {"cubic_cell_side_angstrom": 10.23, "positions_angstrom": {"C": [[3.014, 1.792, 7.576], [10.077, 7.882, 1.924], [9.58, 6.563, 9.784], [8.938, 10.026, 0.912], [5.158, 7.858, 7.946], [2.612, 6.592, 6.203], [9.535, 6.733, 2.383], [6.398, 0.121, 0.846], [10.158, 1.905, 3.318], [5.545, 8.585, 5.527], [0.574, 8.023, 7.704], [5.237, 7.587, 3.259], [8.077, 3.232, 2.688], [2.031, 3.016, 2.729], [3.713, 3.043, 7.031], [9.426, 2.885, 2.499], [0.018, 3.405, 1.404], [6.694, 9.398, 8.839], [6.444, 9.469, 4.797], [1.346, 2.056, 3.421], [5.672, 9.066, 1.247], [0.044, 5.91, 8.752], [5.121, 8.265, 0.207], [6.206, 9.855, 3.447], [0.289, 9.783, 6.129], [7.523, 0.145, 2.994], [9.683, 0.828, 4.14], [1.577, 5.935, 6.99], [5.59, 8.821, 2.601], [9.996, 8.681, 8.675], [0.066, 4.508, 8.74], [3.121, 4.243, 6.776], [9.423, 8.691, 0.867], [6.777, 0.264, 9.628], [3.798, 5.587, 6.46], [2.465, 8.289, 6.063], [5.245, 7.387, 4.621], [8.825, 5.683, 0.384], [0.483, 0.133, 4.891], [8.531, 5.967, 1.69], [8.028, 9.875, 6.582], [5.997, 8.474, 6.903], [8.377, 0.272, 4.123], [9.568, 9.964, 8.406], [5.695, 8.405, 9.211], [2.175, 7.324, 5.006], [9.675, 7.983, 9.884], [1.757, 4.567, 7.104], [1.392, 3.418, 1.506], [4.113, 0.661, 7.334], [2.442, 3.494, 0.471], [9.337, 10.076, 6.995], [6.974, 9.297, 7.427], [7.688, 9.916, 5.215], [0.737, 6.638, 7.803], [7.733, 0.159, 1.65], [0.842, 3.82, 7.851], [1.147, 8.762, 6.67]], "H": [[0.906, 4.742, 3.703], [7.535, 2.62, 3.407], [4.411, 0.213, 8.281], [4.118, 8.242, 7.853], [2.075, 1.587, 7.048], [8.282, 4.61, 7.573], [0.768, 2.744, 7.786]], "N": [[3.574, 0.288, 4.53], [6.499, 4.946, 5.801], [3.574, 0.969, 0.227], [3.757, 5.944, 9.513], [5.869, 4.973, 8.595], [6.692, 2.553, 7.572], [5.741, 5.265, 1.419], [4.74, 2.077, 2.545], [2.044, 9.761, 2.378], [5.782, 2.791, 10.203], [1.117, 0.998, 10.031], [1.458, 7.234, 3.958], [3.609, 3.921, 0.935], [8.643, 2.346, 9.647], [2.212, 8.481, 0.256], [3.062, 6.773, 1.838], [4.342, 4.874, 3.652], [5.7, 2.06, 5.085], [9.198, 5.786, 5.048]], "Si": [[5.272, 2.075, 6.668], [7.705, 5.297, 4.626], [9.606, 0.886, 9.824], [7.22, 4.883, 2.358], [4.538, 6.112, 2.424], [3.48, 7.318, 0.253], [5.002, 5.554, 5.115], [3.813, 3.517, 2.69], [6.993, 2.063, 9.182], [2.484, 1.937, 9.477], [5.009, 1.133, 3.952], [3.863, 9.627, 5.95], [6.879, 4.275, 7.39], [0.143, 5.979, 3.861], [5.059, 1.544, 0.931], [2.243, 10.138, 0.688], [5.104, 4.494, 10.182], [4.659, 6.063, 8.103], [1.777, 8.045, 2.1], [2.011, 0.397, 3.856], [9.319, 3.865, 10.117]]}}, "structure_relaxed_by_dft": {"cubic_cell_side_angstrom": 10.23, "positions_angstrom": {"C": [[2.999, 1.799, 7.581], [10.069, 7.879, 1.932], [9.586, 6.597, 9.804], [8.923, 10.026, 0.896], [5.163, 7.855, 7.945], [2.605, 6.593, 6.201], [9.54, 6.711, 2.372], [6.412, 0.121, 0.844], [10.158, 1.926, 3.32], [5.561, 8.572, 5.524], [0.597, 8.021, 7.672], [5.224, 7.591, 3.259], [8.06, 3.241, 2.692], [2.036, 3.047, 2.752], [3.714, 3.038, 7.026], [9.415, 2.909, 2.516], [0.013, 3.416, 1.421], [6.686, 9.413, 8.833], [6.454, 9.443, 4.794], [1.339, 2.086, 3.436], [5.665, 9.063, 1.243], [0.036, 5.927, 8.752], [5.112, 8.269, 0.199], [6.201, 9.84, 3.456], [0.293, 9.747, 6.101], [7.519, 0.126, 3.0], [9.692, 0.83, 4.121], [1.582, 5.924, 7.0], [5.572, 8.82, 2.598], [10.076, 8.693, 8.668], [0.059, 4.529, 8.763], [3.124, 4.234, 6.776], [9.457, 8.712, 0.89], [6.8, 0.274, 9.627], [3.79, 5.591, 6.468], [2.504, 8.25, 6.047], [5.222, 7.383, 4.617], [8.796, 5.709, 0.379], [0.467, 0.109, 4.854], [8.528, 5.951, 1.708], [8.038, 9.884, 6.587], [6.001, 8.469, 6.897], [8.386, 0.241, 4.112], [9.597, 9.964, 8.383], [5.695, 8.418, 9.203], [2.188, 7.294, 4.978], [9.731, 8.011, 9.888], [1.774, 4.558, 7.133], [1.388, 3.454, 1.531], [4.11, 0.667, 7.357], [2.44, 3.496, 0.495], [9.369, 10.075, 6.984], [6.983, 9.301, 7.422], [7.698, 9.904, 5.219], [0.737, 6.63, 7.796], [7.726, 0.156, 1.663], [0.852, 3.822, 7.895], [1.166, 8.734, 6.618]], "H": [[0.909, 4.684, 3.766], [7.521, 2.642, 3.431], [4.402, 0.205, 8.3], [4.127, 8.242, 7.849], [2.068, 1.557, 7.045], [8.296, 4.624, 7.588], [0.777, 2.742, 7.845]], "N": [[3.572, 0.3, 4.528], [6.487, 4.957, 5.81], [3.562, 0.967, 0.217], [3.767, 5.935, 9.526], [5.856, 4.962, 8.59], [6.698, 2.559, 7.566], [5.749, 5.271, 1.421], [4.756, 2.072, 2.536], [2.035, 9.763, 2.361], [5.768, 2.79, 10.192], [1.097, 0.998, 10.018], [1.468, 7.204, 3.921], [3.617, 3.914, 0.933], [8.636, 2.37, 9.637], [2.205, 8.483, 0.252], [3.055, 6.771, 1.834], [4.329, 4.868, 3.655], [5.734, 2.034, 5.095], [9.172, 5.844, 5.036]], "Si": [[5.282, 2.073, 6.672], [7.686, 5.321, 4.634], [9.573, 0.893, 9.804], [7.208, 4.874, 2.374], [4.535, 6.109, 2.426], [3.465, 7.323, 0.243], [4.989, 5.559, 5.112], [3.806, 3.507, 2.71], [6.99, 2.072, 9.18], [2.468, 1.952, 9.473], [5.018, 1.142, 3.949], [3.852, 9.641, 5.963], [6.887, 4.283, 7.393], [0.142, 5.938, 3.859], [5.059, 1.537, 0.922], [2.238, 10.137, 0.671], [5.111, 4.498, 10.177], [4.654, 6.06, 8.099], [1.759, 8.034, 2.097], [2.019, 0.414, 3.824], [9.3, 3.888, 10.147]]}}, "run_times": ["melt and quenches on learned NEPs in LAMMPS, and an anneal on PET-MAD-S 1.6, 6 runs (104 to 108 atoms): 3,337 to 6,574 s each on 4 vCPUs (AMD EPYC, Intel Xeon).", "r²SCAN+rVV10 relaxation in VASP, 6 runs (104 to 108 atoms): 299 to 715 s each on 16 vCPUs (AMD EPYC, Intel Xeon).", "r²SCAN response to a field in VASP (105 atoms): 864 s on 16 vCPUs (Intel Xeon).", "r²SCAN+rVV10 force constants in VASP (105 atoms): 843 s on 16 vCPUs (AMD EPYC).", "r²SCAN+rVV10 elastic constants in VASP, 6 runs (104 to 108 atoms): 644 to 1,191 s each on 16 vCPUs (AMD EPYC, Intel Xeon).", "HSE06 levels in VASP, 4 runs (104 to 105 atoms): 76 to 740 s each on 16 vCPUs (AMD EPYC).", "r²SCAN optical spectrum in VASP, 4 runs (104 to 105 atoms): 217 to 491 s each on 16 vCPUs (AMD EPYC, Intel Xeon).", "r²SCAN response to a field in VASP, with no result, 3 runs: 33 to 3,269 s each on 16 vCPUs (AMD EPYC, Intel Xeon)."]}